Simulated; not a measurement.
{"title": "Diffusion of Sc through Nb, by vacancies", "series": ["Guests in Nb, on the host's site", "Sc in elemental metals, on the host's site"], "method": "Plane-wave PAW DFT in our DFT code, in a neutral periodic cell of the ideal crystal, of fixed size, at 0 K, with no zero-point energy or spin–orbit coupling. The learned potential PET-OMat-S 1.0 proposed starting structures, and gives none of the values. r²SCAN relaxed them with quicker settings: a 2×2×2 k-mesh, a smearing of 0.2 eV, coarser grids, larger cores for a host's late metals, and plane waves that fade out around 390 eV. r²SCAN's energies are single points at those structures, on a 5×5×5 mesh (interpolated from a coarser one) with that cutoff at 390 eV and a search for lower electronic and magnetic states, and are extrapolated from a smearing of 0.1 eV to none. PBEsol, RPBE and optB86b-vdW gave single points on the coarse mesh, with spin only where r²SCAN has moments and with those structures stretched to each one's own lattice, and take r²SCAN's correction for the mesh.", "search": "The potential found 3 forms and tried 20 paths between them. r²SCAN then made 4 relaxations, screened the saddles that could matter by single points, and made 2 climbing-image elastic bands, from bent starts. No saddle's vibrations were calculated. The search allows one vacancy, within 5.2 Å of the guest, and at most one host atom on a wrong site, so it leaves out clusters of vacancies. This is diffusion through the perfect lattice, while in a real film grain boundaries are often much faster.", "definitions": "The migration barrier is the highest saddle of the lowest path found on which the guest can travel without end, over the defect's lowest form. The pair has to travel as a whole, so the vacancy must also get round the guest, or leave it and come back. A binding energy is positive where the two attract. The activation energies are the highest saddle over the lone guest on its site, with and without the cost of making the vacancy, and hold at low temperature while few guests are paired. But where a vacancy costs less than the binding energy, most guests on these sites are paired in equilibrium, so the one with equilibrium vacancies counts from the pair, and equals the migration barrier. Clusters aren't allowed for. A guest that prefers another sort of site has to pay that difference too. A removed host atom joins the host. A relaxation volume is by how much the defect would swell a free crystal, and directions are on the conventional cell's three axes.", "known_errors": "Against measurements, the main method's activation energies were 7% off on average (0.23 eV, and at worst 32% too low, for Pt in Pt) for self-diffusion in 9 metals, and 6% off on average (0.22 eV, and at worst 17% too high, for Al in Zr) for 14 solutes in Ni, W, Ti and Zr. Differences between guests in one host were off by 0.28 eV, which is 74% of their mean size, and 10 of the 11 over 0.3 eV had the right sign. That misses our mark for the differences. The barrier wasn't checked apart from the other terms. In tests, a final mesh 1.6 times as dense moved 9 barriers by 0.01 eV on average (0.4% of their size, and 0.03 eV at most), and 21 vacancies' formation energies by 0.03 eV on average (1.4% of their size, and 0.13 eV at most). Cells of twice the size moved 14 barriers by 0.09 eV on average (3.0% of their size, and 0.39 eV at most), and 12 vacancies' formation energies by 0.07 eV on average (2.3% of their size, and 0.29 eV at most). VASP in our DFT code's place moved 7 barriers by 0.01 eV on average (0.3% of their size, and 0.02 eV at most), and 4 vacancies' formation energies by 0.01 eV on average (0.3% of their size, and 0.02 eV at most). The search can miss a lower path or form. Of 53 routes that a test searched again, twice as hard and with other potentials, 4 ended with a saddle or a resting form over 0.1 eV lower, and 2 with one that much higher, by up to 23% of the barrier. Binding energies are less sure in proportion. The denser mesh moved 7 of them by 0.03 eV on average (9% of their size, and 0.06 eV at most), and the larger cells moved 10 by 0.04 eV (10%, and 0.14 eV at most).", "host": {"name": "Nb", "structure": "body-centred cubic", "space_group": "Im-3m (229)", "r²SCAN lattice constants, Å": [3.304, 3.304, 3.304], "r²SCAN bulk modulus, GPa": 175, "supercell": "108 sites, at least 14.02 Å from their images"}, "values": {"migration barrier, eV": {"r²SCAN": 0.67, "PBEsol": 0.69, "RPBE": 0.64, "optB86b-vdW": 0.67}, "vacancy's formation energy, eV": {"r²SCAN": 2.79, "PBEsol": 2.86, "RPBE": 2.61, "optB86b-vdW": 2.8}, "activation energy with equilibrium vacancies, eV": {"r²SCAN": 2.96, "PBEsol": 3.03, "RPBE": 2.77, "optB86b-vdW": 2.98}, "binding energy of the lowest pair, eV": {"r²SCAN": 0.5, "PBEsol": 0.51, "RPBE": 0.48, "optB86b-vdW": 0.49}, "activation energy at a fixed concentration of vacancies, eV": {"r²SCAN": 0.17, "PBEsol": 0.17, "RPBE": 0.16, "optB86b-vdW": 0.18}, "r²SCAN binding energy of a pair 4.67 Å apart, partly with the quicker settings, eV": 0.07, "the path's highest hop that moves the guest": {"in which": "the guest moves 1.91 Å", "its top over the lowest pair, eV": {"r²SCAN": 0.26, "PBEsol": 0.25, "RPBE": 0.25, "optB86b-vdW": 0.25}}, "directions": "That barrier is for travel in all three dimensions.", "agreement": "r²SCAN, PBEsol, RPBE and optB86b-vdW put the migration barrier from 0.64 to 0.69 eV, a spread of 7% of r²SCAN's value."}, "rates": {"about": "Each is log₁₀ of a rate in s⁻¹, as ν exp(−E/kT) with that functional's energy. ν is 2.4 THz, the frequency in a sine-shaped well of the limiting hop's r²SCAN height, length and mass. That leaves out the entropy and the number of equivalent hops, which can add two or more decades, and an error of 0.1 eV is 0.75 decades at 400 °C.", "one pair's passages over the highest saddle": {"100 °C": {"r²SCAN": 3.3, "PBEsol": 3.1, "RPBE": 3.7, "optB86b-vdW": 3.3}, "400 °C": {"r²SCAN": 7.3, "PBEsol": 7.2, "RPBE": 7.6, "optB86b-vdW": 7.4}, "800 °C": {"r²SCAN": 9.2, "PBEsol": 9.1, "RPBE": 9.4, "optB86b-vdW": 9.2}}, "one guest atom's, with equilibrium vacancies": {"100 °C": {"r²SCAN": -27.6, "PBEsol": -28.6, "RPBE": -25.1, "optB86b-vdW": -27.9}, "400 °C": {"r²SCAN": -9.8, "PBEsol": -10.3, "RPBE": -8.4, "optB86b-vdW": -10.0}, "800 °C": {"r²SCAN": -1.5, "PBEsol": -1.9, "RPBE": -0.7, "optB86b-vdW": -1.6}}}, "the lowest form, in r²SCAN": {"form": "The guest is on a site of Nb, 0.48 Å from its centre. Empty site: Nb (2.4 Å from the guest).", "guest's nearest atoms' distances, Å": {"Nb": [2.89, 2.89, 2.9, 3.05, 3.05, 3.05, 3.07, 3.08, 3.08, 3.24, 3.56, 3.56, 3.57]}, "guest's Bader charge, e": 1.29, "guest's Bader volume, Å³": 12.2, "guest's moment, μB": 0.0, "relaxation volume, Å³": -4.2, "atoms around the guest (x y z from it, Å)": "Nb 1.41 -2.09 -1.42; Nb 1.41 1.42 2.09; Nb -2.08 1.43 -1.42; Nb -1.90 -1.89 -1.45; Nb -1.90 1.45 1.89; Nb 1.44 -1.90 1.90; Nb 3.05 -0.25 0.25; Nb -0.25 -0.24 -3.06; Nb -0.25 3.06 0.24; Nb -1.89 -1.86 1.86"}, "the highest saddle, in r²SCAN": {"on a hop in which": "an atom of Nb moves 2.58 Å", "that atom's nearest atoms' distances, Å": {"Nb": [2.75, 2.81, 2.82, 2.82, 2.82, 2.87, 3.44, 3.44, 3.51, 3.54, 3.54], "Sc": [3.29]}, "guest's nearest atoms' distances, Å": {"Nb": [2.89, 2.91, 2.91, 3.01, 3.01, 3.01, 3.1, 3.13, 3.16, 3.17, 3.29, 3.47, 3.48, 3.49]}, "guest's Bader charge, e": 1.32, "guest's Bader volume, Å³": 11.7, "guest's moment, μB": 0.0, "relaxation volume, Å³": -4.0, "atoms around the guest (x y z from it, Å)": "Nb 1.52 -1.52 1.94; Nb -1.96 -1.54 -1.51; Nb 1.53 1.96 -1.51; Nb 1.49 1.84 1.85; Nb -1.84 -1.49 1.85; Nb -1.82 1.82 -1.56; Nb -0.12 0.12 -3.09; Nb -1.82 1.82 1.79; Nb 3.15 0.25 0.18; Nb -0.25 -3.15 0.18; Nb 2.27 -2.27 -0.73; Nb -3.47 0.19 0.15; Nb -0.19 3.47 0.15; Nb -0.17 0.16 3.48"}, "path": {"about": "Energies here are r²SCAN's with the quicker settings, over form A, which is the lowest with the final ones. These hops can be repeated without end, and each round advances the guest by 0.95 Å along [1 -1 1] on average.", "forms": {"A": {"energy, eV": 0.0, "form": "The guest is on a site of Nb, 0.48 Å from its centre. Empty site: Nb (2.4 Å from the guest)."}, "B": {"energy, eV": 0.43, "form": "The guest is on a site of Nb, 0.06 Å from its centre. Empty site: Nb (4.6 Å from the guest)."}}, "hops": [{"from": "A", "to": "B", "in which": "an atom of Nb moves 2.58 Å", "top, eV": 0.72}, {"from": "B", "to": "A", "in which": "an atom of Nb moves 2.58 Å", "top, eV": 0.72}, {"from": "A", "to": "A", "in which": "the guest moves 1.91 Å", "top, eV": 0.29}]}, "run_times": ["r²SCAN relaxation of the perfect supercell, in our DFT code (108 atoms): 98 s on 16 vCPUs (AMD EPYC).", "r²SCAN single points at the full cutoff, on the fine mesh with a search for lower electronic states, and on the coarse mesh, in our DFT code, 2 runs (107 to 108 atoms): 810 to 901 s each on 16 vCPUs (AMD EPYC).", "single points in PBEsol, RPBE, optB86b-vdW, in our DFT code, 2 runs (107 to 108 atoms): 170 to 197 s each on 8 vCPUs (AMD EPYC).", "relaxations of a reference crystal or molecule in each functional, in our DFT code, 4 runs (1 to 2 atoms): 5 to 11 s each on 8 vCPUs (AMD EPYC).", "a search for forms and paths with the learned potential PET-OMat-S 1.0, which only proposes structures (107 atoms): 122 s on 8 vCPUs (Intel Xeon).", "a stretch of the search for the lowest path, which is many r²SCAN relaxations and elastic bands, in our DFT code (107 atoms): 58 s on one H100.", "r²SCAN single points at the full cutoff, on the fine mesh with a search for lower electronic states, and on the coarse mesh, in our DFT code, 4 runs (107 to 108 atoms): 36 to 42 s each on one H100.", "single points in PBEsol, RPBE, optB86b-vdW, in our DFT code, 2 runs (107 to 108 atoms): 11 to 22 s each on one H100.", "a search for single sites' forms with the learned potential PET-OMat-S 1.0, which only proposes structures, 2 runs (107 to 108 atoms): 28 to 119 s each on 4 vCPUs (AMD EPYC, Intel Xeon).", "r²SCAN relaxations of one site, in our DFT code, 2 runs (107 to 108 atoms): 88 to 182 s each on 8 vCPUs (AMD EPYC, AMD EPYC 9755)."]}